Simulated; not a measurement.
{"material": "amorphous SiO₂/largely crystalline HfO₂ with an oxide layer of 75% Ta and 25% Al", "family": "dipole layers between amorphous silica and largely crystalline hafnia", "design": {"dopant": "Al", "codopant": "Ta", "share": 75}, "added_cations_1e14_per_cm2": {"Al": 1.81, "Ta": 5.44}, "method": "Learned potentials made this structure. NEP89 quenched the two films, and PET-MAD relaxed them, and then, with every mass set to 25 u, melted the middle of the stack at 5000 K, held it at 3200 K for 4.5 ps, cooled it to 1400 K in 9 ps and then to 100 K, and relaxed it. r²SCAN at 500 eV (PAW, Γ point, dipole correction) then relaxed it for up to 12 steps, towards 0.12 eV/Å. Atoms tagged 0 stayed where the potentials put them, and those tagged 2 moved as one body. The undoped stacks' and crystalline oxides' values were calculated beforehand in the DFT code, with the same PAW files. A threshold shift is the vacuum step of a blank, which is the same stack with a layer of HfO₂, less this stack's.", "check_against_measurements": "This method missed its check: for six elements, differences between mean shifts were 0.32 V off, where 0.25 was allowed and predicting no change gives 0.44. That supports a large change's direction, and not its size. The other quantities are unchecked. Measured with Al alone, in other stacks: +40 mV for each 10¹⁴/cm² (Suarez-Segovia et al., IEEE Electron Device Letters), and +0.12 V for 0.56 nm of its oxide (Zheng et al., IEEE Transactions on Electron Devices, 2022).", "limits": "There is no silicon channel, gate metal or fixed charge, and the layer was put at the interface by hand. The potentials have no explicit long-range electrostatics. PET-MAD's energies favour large dipoles more than r²SCAN's do, so it probably exaggerates differences between layers. The slab's free faces can set its gap. The melt's height is fixed by an assumed volume for each oxide, which the added thickness mostly repeats.", "note": "This is one small glass. Its step scatters from glass to glass by 0.6 to 1.2 V, depending on the layer, so only the mean of many is a prediction. A state's shares are as the DFT code divides it among the atoms, and another division would give other shares.", "zero_of_the_shifts": "The blank only adds HfO₂ to HfO₂, which should shift nothing, yet its vacuum step lies 0.26 ± 0.05 V from that of the stack with no layer, for an unknown cause. So the zero of these shifts is unsure by about that much, and those from the blank were mostly more negative than the measured ones.", "threshold_shift_of_all_cells_V": {"mean": 0.017, "standard_error": 0.079, "cells": 126, "mean_from_the_stack_with_no_layer": 0.278}, "r2SCAN": {"vacuum_step_hafnia_less_silica_eV": -1.856, "slab_gap_eV": 3.227, "highest_filled_state_shares": {"Si": 0.03, "O": 0.96, "Hf": 0.0, "Al": 0.01, "Ta": 0.01}, "lowest_empty_state_shares": {"Si": 0.02, "O": 0.33, "Hf": 0.01, "Al": 0.01, "Ta": 0.64}, "threshold_shift_V": 0.061, "largest_force_left_eV_per_angstrom": 0.323, "dopants": {"Al": {"effective_coordination_number": 3.97, "oxygen_bond_angstrom": 1.819, "share_of_its_oxygens_on_Si": 0.44, "share_of_its_oxygens_on_Hf": 0.33}, "Ta": {"effective_coordination_number": 4.92, "oxygen_bond_angstrom": 1.924, "share_of_its_oxygens_on_Si": 0.35, "share_of_its_oxygens_on_Hf": 0.39}}, "Si_O_Si_bridges": 43, "oxygens_on_one_Si": 11, "O_O_bonds": 0}, "structure_from_the_learned_potentials": {"cell_angstrom": [10.5, 10.5, 29.0], "elements": "Si O O Si O O Si O O O O O O O O O O O Si Si O Si O O O O Si Si O O Si O O Si Si O Si O Si Si O O O O Si Si O O O O O O O Si Si O O O Si Si Si O O Si O O O Si O O O Si O O O O Hf O O O O Hf O O O O Hf O O O O O O Hf O Hf O O Hf O O O O Hf Hf Hf Hf Hf O Hf Hf Hf Hf O Hf Hf Hf O Hf O O O O Hf O Hf O O O O O O O O O O Hf O O Hf O Hf O O O O Al O O O O O O O O Ta O O Ta O Ta O O Al Ta Ta O O O Ta", "tags": "00100110100011011001000010011011101100100111100001101101110010010111010111121121111211222212122221221222112121112122112211122111221212221122211211111111111111111111111111", "positions_angstrom": [[9.808, 4.388, 5.89], [6.827, 3.411, 7.684], [9.861, 6.462, 11.983], [0.954, 9.727, 6.337], [6.502, 7.398, 5.341], [4.797, 6.867, 9.898], [2.974, 4.471, 9.014], [2.878, 5.903, 8.246], [8.593, 7.357, 9.695], [0.759, 0.532, 5.352], [5.803, 4.938, 5.893], [9.678, 7.114, 7.345], [4.972, 5.535, 12.247], [4.346, 1.041, 11.475], [9.866, 4.404, 7.505], [2.93, 8.342, 8.946], [9.728, 1.487, 11.661], [4.779, 7.23, 7.178], [6.358, 0.833, 6.325], [8.669, 0.39, 11.084], [8.28, 4.0, 5.496], [10.03, 7.358, 5.782], [0.396, 3.266, 5.397], [7.738, 0.859, 7.224], [6.313, 4.573, 10.069], [0.888, 8.255, 5.656], [6.811, 3.658, 6.087], [9.977, 6.914, 10.453], [2.482, 9.736, 11.069], [4.859, 0.7, 7.041], [0.132, 4.242, 8.874], [2.667, 7.053, 11.224], [3.817, 7.325, 13.219], [3.263, 0.778, 7.476], [5.83, 3.482, 8.941], [3.015, 4.525, 10.629], [3.914, 7.117, 8.521], [10.159, 9.804, 7.359], [5.83, 1.661, 11.191], [6.037, 6.415, 6.536], [4.265, 3.652, 8.503], [0.248, 5.938, 14.554], [5.91, 2.041, 9.632], [1.629, 3.741, 8.559], [4.384, 7.068, 11.516], [0.844, 1.93, 6.202], [7.196, 6.24, 7.695], [6.655, 10.052, 5.344], [10.175, 5.834, 5.215], [1.741, 1.739, 10.951], [0.177, 5.643, 9.695], [2.39, 1.992, 6.765], [0.513, 8.156, 10.242], [2.959, 0.735, 10.649], [7.415, 8.677, 5.738], [8.955, 9.587, 12.025], [10.031, 3.095, 9.821], [3.255, 0.852, 9.075], [9.21, 0.554, 7.871], [8.287, 7.394, 8.113], [0.321, 2.522, 11.129], [6.299, 2.237, 5.48], [8.869, 8.301, 5.094], [2.097, 8.348, 10.343], [10.222, 1.77, 7.402], [6.009, 3.021, 12.116], [7.072, 0.659, 11.357], [6.292, 4.572, 11.692], [7.6, 8.695, 7.381], [8.968, 0.302, 9.471], [2.43, 9.941, 7.005], [1.589, 5.302, 15.08], [4.596, 6.465, 17.718], [2.186, 9.188, 16.338], [6.129, 5.19, 20.264], [6.17, 9.038, 23.895], [4.525, 6.343, 19.76], [3.975, 3.412, 17.858], [2.672, 9.041, 23.897], [9.789, 5.334, 20.175], [6.888, 8.261, 17.154], [2.929, 7.678, 17.348], [2.434, 1.17, 16.008], [4.417, 6.635, 21.892], [2.73, 5.309, 20.061], [8.552, 2.89, 19.364], [4.415, 2.637, 23.468], [9.669, 6.599, 23.853], [0.919, 9.36, 22.083], [2.669, 3.786, 23.906], [5.804, 8.007, 19.811], [6.166, 1.344, 23.839], [8.683, 0.006, 15.88], [2.669, 10.475, 22.363], [0.911, 1.39, 21.884], [6.171, 10.476, 22.366], [4.415, 1.385, 21.883], [1.242, 2.835, 19.02], [9.67, 10.479, 22.369], [9.67, 9.043, 23.901], [8.753, 7.783, 14.036], [4.42, 9.358, 22.077], [7.919, 1.388, 21.887], [4.421, 7.891, 23.473], [2.262, 4.217, 18.158], [0.948, 1.033, 19.676], [0.916, 2.637, 23.473], [5.638, 2.832, 16.872], [6.164, 3.786, 23.896], [0.616, 6.756, 19.82], [7.788, 8.177, 19.114], [7.896, 4.693, 19.408], [7.922, 7.892, 23.474], [6.077, 0.111, 20.28], [6.167, 5.226, 22.372], [2.668, 5.227, 22.379], [6.638, 6.217, 16.696], [9.196, 3.902, 13.875], [0.92, 7.894, 23.478], [9.667, 1.347, 23.844], [5.462, 7.156, 15.027], [2.692, 0.086, 20.175], [0.515, 0.146, 17.949], [9.669, 5.229, 22.38], [7.922, 6.638, 21.891], [4.422, 9.611, 19.621], [3.101, 7.947, 19.438], [5.222, 0.947, 16.067], [7.92, 4.112, 22.086], [7.923, 9.36, 22.081], [9.66, 0.398, 20.308], [2.669, 6.598, 23.849], [4.33, 9.552, 17.63], [2.665, 1.344, 23.834], [0.918, 4.113, 22.091], [6.172, 6.596, 23.844], [6.924, 10.294, 16.71], [1.48, 6.39, 17.993], [4.414, 4.109, 22.081], [7.917, 2.64, 23.473], [9.666, 3.788, 23.906], [7.818, 1.114, 19.704], [10.422, 1.977, 15.737], [0.915, 6.64, 21.895], [5.41, 8.36, 11.869], [4.005, 9.779, 14.441], [1.946, 4.913, 11.909], [6.631, 1.491, 18.033], [1.575, 4.23, 16.246], [7.863, 5.76, 15.264], [0.677, 3.789, 12.046], [7.311, 2.718, 15.698], [7.48, 5.318, 12.448], [6.793, 9.52, 14.494], [8.047, 10.008, 18.467], [8.887, 9.638, 13.979], [5.175, 4.563, 15.408], [9.76, 8.074, 19.646], [8.825, 2.346, 14.784], [8.068, 6.384, 18.256], [8.953, 5.851, 13.686], [2.837, 6.355, 15.562], [2.518, 4.909, 13.652], [3.714, 10.463, 16.091], [5.269, 8.696, 13.767], [4.284, 5.751, 14.313], [8.32, 1.043, 13.606], [0.197, 9.878, 14.492], [6.704, 4.411, 17.737], [0.8, 0.315, 16.11]]}, "structure_after_r2SCAN": {"cell_angstrom": [10.5, 10.5, 29.0], "elements": "Si O O Si O O Si O O O O O O O O O O O Si Si O Si O O O O Si Si O O Si O O Si Si O Si O Si Si O O O O Si Si O O O O O O O Si Si O O O Si Si Si O O Si O O O Si O O O Si O O O O Hf O O O O Hf O O O O Hf O O O O O O Hf O Hf O O Hf O O O O Hf Hf Hf Hf Hf O Hf Hf Hf Hf O Hf Hf Hf O Hf O O O O Hf O Hf O O O O O O O O O O Hf O O Hf O Hf O O O O Al O O O O O O O O Ta O O Ta O Ta O O Al Ta Ta O O O Ta", "tags": "00100110100011011001000010011011101100100111100001101101110010010111010111121121111211222212122221221222112121112122112211122111221212221122211211111111111111111111111111", "positions_angstrom": [[9.808, 4.388, 5.89], [6.827, 3.411, 7.684], [10.374, 6.321, 11.912], [0.954, 9.727, 6.337], [6.502, 7.398, 5.341], [4.795, 6.792, 9.872], [2.952, 4.476, 9.033], [2.878, 5.903, 8.246], [8.659, 7.268, 9.704], [0.759, 0.532, 5.352], [5.803, 4.938, 5.893], [9.678, 7.114, 7.345], [5.02, 5.463, 12.183], [4.324, 1.095, 11.476], [9.866, 4.404, 7.505], [3.011, 8.399, 8.924], [9.654, 1.493, 11.669], [4.779, 7.23, 7.178], [6.358, 0.833, 6.325], [8.638, 0.378, 11.055], [8.28, 4.0, 5.496], [10.03, 7.358, 5.782], [0.396, 3.266, 5.397], [7.738, 0.859, 7.224], [6.337, 4.563, 10.007], [0.888, 8.255, 5.656], [6.811, 3.658, 6.087], [10.111, 6.889, 10.376], [2.473, 9.782, 11.053], [4.859, 0.7, 7.041], [0.172, 4.183, 8.832], [2.648, 7.12, 11.15], [3.779, 7.194, 13.134], [3.263, 0.778, 7.476], [5.821, 3.465, 8.918], [2.807, 4.621, 10.636], [3.914, 7.117, 8.521], [10.159, 9.804, 7.359], [5.826, 1.65, 11.163], [6.037, 6.415, 6.536], [4.265, 3.652, 8.503], [0.124, 5.84, 14.616], [5.899, 2.028, 9.609], [1.658, 3.692, 8.495], [4.344, 6.998, 11.458], [0.844, 1.93, 6.202], [7.196, 6.24, 7.695], [6.655, 10.052, 5.344], [10.175, 5.834, 5.215], [1.691, 1.736, 10.951], [0.291, 5.607, 9.62], [2.39, 1.992, 6.765], [0.547, 8.191, 10.092], [2.94, 0.783, 10.645], [7.415, 8.677, 5.738], [8.953, 9.537, 11.92], [10.035, 3.077, 9.796], [3.244, 0.88, 9.073], [9.21, 0.554, 7.871], [8.287, 7.394, 8.113], [0.276, 2.512, 11.14], [6.299, 2.237, 5.48], [8.869, 8.301, 5.094], [2.124, 8.418, 10.282], [10.222, 1.77, 7.402], [6.096, 3.007, 12.076], [7.032, 0.6, 11.294], [6.348, 4.552, 11.612], [7.6, 8.695, 7.381], [8.97, 0.302, 9.459], [2.43, 9.941, 7.005], [1.52, 5.199, 14.989], [4.509, 6.337, 17.592], [2.054, 9.052, 16.22], [5.978, 5.056, 20.12], [6.016, 8.922, 23.744], [4.394, 6.23, 19.625], [3.895, 3.284, 17.772], [2.518, 8.925, 23.746], [9.644, 5.213, 20.031], [6.773, 8.157, 17.054], [2.808, 7.536, 17.195], [2.348, 1.042, 15.887], [4.263, 6.519, 21.742], [2.584, 5.202, 19.925], [8.414, 2.773, 19.212], [4.261, 2.522, 23.318], [9.514, 6.483, 23.703], [0.764, 9.244, 21.933], [2.514, 3.67, 23.756], [5.665, 7.89, 19.692], [6.012, 1.229, 23.689], [8.664, -0.15, 15.789], [2.515, 10.359, 22.213], [0.757, 1.274, 21.733], [6.016, 10.36, 22.216], [4.26, 1.269, 21.732], [1.142, 2.701, 18.888], [9.516, 10.364, 22.219], [9.516, 8.927, 23.751], [8.684, 7.644, 13.734], [4.266, 9.242, 21.927], [7.765, 1.273, 21.737], [4.266, 7.776, 23.323], [2.171, 4.077, 18.039], [0.807, 0.906, 19.54], [0.762, 2.522, 23.323], [5.522, 2.707, 16.734], [6.009, 3.67, 23.746], [0.481, 6.62, 19.669], [7.655, 8.076, 19.015], [7.754, 4.57, 19.276], [7.767, 7.776, 23.324], [5.94, -0.02, 20.14], [6.013, 5.11, 22.222], [2.513, 5.111, 22.228], [6.509, 6.122, 16.606], [9.055, 3.779, 13.808], [0.765, 7.778, 23.328], [9.513, 1.231, 23.694], [5.34, 6.968, 14.955], [2.542, -0.042, 20.029], [0.411, 0.022, 17.814], [9.515, 5.113, 22.229], [7.768, 6.522, 21.741], [4.28, 9.5, 19.48], [2.991, 7.825, 19.283], [5.145, 0.84, 15.901], [7.765, 3.996, 21.936], [7.769, 9.244, 21.931], [9.515, 0.28, 20.165], [2.515, 6.483, 23.699], [4.227, 9.462, 17.495], [2.51, 1.228, 23.684], [0.764, 3.997, 21.941], [6.018, 6.48, 23.694], [6.859, 10.192, 16.588], [1.356, 6.26, 17.846], [4.26, 3.993, 21.931], [7.763, 2.524, 23.323], [9.512, 3.673, 23.755], [7.675, 1.003, 19.568], [10.37, 1.855, 15.603], [0.761, 6.524, 21.745], [5.365, 8.294, 11.826], [3.939, 9.601, 14.387], [1.515, 5.153, 11.747], [6.478, 1.364, 17.923], [1.549, 4.082, 16.115], [7.784, 5.693, 15.154], [0.567, 3.759, 12.072], [7.32, 2.549, 15.704], [7.599, 5.328, 12.242], [6.76, 9.325, 14.462], [7.931, 9.898, 18.346], [8.82, 9.518, 13.864], [5.054, 4.337, 15.223], [9.63, 7.946, 19.525], [8.758, 2.186, 14.681], [7.924, 6.281, 18.155], [8.91, 5.733, 13.658], [2.765, 6.24, 15.475], [2.359, 4.918, 13.526], [3.635, 10.36, 15.981], [5.218, 8.539, 13.722], [4.171, 5.564, 14.153], [8.159, 0.874, 13.541], [0.131, 9.722, 14.347], [6.584, 4.299, 17.592], [0.716, 0.169, 15.979]]}, "run_times": ["melt and quench of 2 cells with the learned potential PET-MAD, 64 runs (170 atoms): 2,696 to 5,265 s each on 4 vCPUs (AMD EPYC, Intel Xeon).", "r²SCAN relaxation, 128 runs (170 atoms): 122 to 1,030 s each on 16 vCPUs (AMD EPYC, Intel Xeon).", "HSE06 single point, 4 runs (170 atoms): 577 to 1,175 s each on 16 vCPUs (Intel Xeon)."]}